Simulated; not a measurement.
{"formula": "Ba3GdInS6", "space_group": "R-3c", "property": "surface energy and band edges", "of": {"face": "(1 1 -2 0)", "termination": "2 Ba, with 2 S at 0.24 Å beneath it as cut"}, "method": {"name": "r²SCAN+rVV10 on a slab, with HSE06 for the band edges that are marked so", "program": "dft", "known_error": "Magnets with a gap are untested, and on ten faces of other crystals ionisation energies were on average 0.8 eV too low in r²SCAN and 0.4 eV off in HSE06, and up to 1.7 and 1.1 too low."}, "notes": ["The slab was started in the crystal's magnetic order, and no other was tried at the face.", "The band edges are the crystal's own, and leave out the face's states in the gap.", "The moments are sizes, for each element's outermost atoms, however deep those lie. Each is within a sphere whose radius is about 0.4 of its atom's shortest bond, so a change in that bond at the face changes the value by that alone.", "The cut breaks 16.5 Ba–S (3.16 to 3.33 Å) bonds per nm², for the two new faces together.", "The slab's atoms weren't shaken in DFT, so any distortion that orders the orbitals at the face may have been missed. In our tests with a U on six faces whose ions have a choice of orbitals, shaking lowered two surface energies, by 12 and 23%.", "The slab is bare and stoichiometric. A learned potential (PET-OMat, with Tb for Gd) chose its cut and starting positions, from which r²SCAN+rVV10 relaxed it, with its middle held. A reconstruction may have been missed.", "The remaining notes are on the crystal's structure and ground state.", "The gap in r²SCAN+rVV10 is typically 20 to 30% too narrow, by our tests.", "r²SCAN+rVV10 can choose the wrong magnetic order, or give one to a crystal that really has none."], "caution": "The crystal's structure or ground state is in some doubt; see the notes after the results.", "structure": {"cell": {"a": 12.107, "c": 13.84}, "sites": [["Ba", "18e", 0.3805, 0, 0.25], ["Gd", "6a", 0, 0, 0.25], ["In", "6b", 0, 0, 0], ["S", "36f", 0.0274, 0.1841, 0.3836]], "relaxed_in": "r²SCAN+rVV10", "starting_structure": "a measured one from the Crystallography Open Database", "slab": {"atoms": 66, "thickness_A": 18.2, "surface_cell": {"a": 8.38, "b": 11.58, "gamma": 93.7}}}, "values": {"surface_energy_J_per_m2": 0.64, "ionisation_energy_eV": 4.33, "electron_affinity_eV": 1.48, "ionisation_energy_hse06_eV": 4.63, "electron_affinity_hse06_eV": 1.22, "gap_at_face_eV": 2.73, "empty_surface_states_below_conduction_bottom_eV": 0.13, "tensile_surface_stress_averaged_over_directions_N_per_m": 0.3, "outer_atoms_move_out_from_slab_middle_A": {"Ba": -0.32}, "moment_within_spheres_of_topmost_atoms_μB": {"Gd": 6.97}, "their_moment_within_spheres_in_the_crystal_μB": {"Gd": 6.97}}, "ground_state": {"method": "r²SCAN+rVV10", "program": "dft", "energy_above_hull_meV_per_atom": 0, "magnetic_order": "ferromagnetic", "kind_of_order_is_decided_in_this_method": false}, "notes_on_the_results": {"notes": ["The remaining notes are on the crystal's structure and ground state.", "The magnetic order is undecided, since the lowest states are too close to rank with confidence."]}, "run_times": {"this_property": ["The learned potential PET-OMat, first guess at the structure, which DFT may not use (22 atoms): 10 s on 4 vCPUs (AMD EPYC).", "The learned potential PET-OMat, screening and relaxations of candidate slabs, 6 runs: from 10 s (at most 96 atoms) to 4.3 min (at most 96 atoms, 12 faces) on 16 vCPUs, summing to 12 min.", "r²SCAN+rVV10 relaxation in a fixed cell, 5 runs (spin-polarised, cell with vacuum): from 55 s (44 atoms, 4 k-points, 5 steps) to 3.8 min (88 atoms, 2 k-points, 12 steps) on 16 vCPUs (AMD EPYC), summing to 12 min.", "r²SCAN+rVV10 relaxation in a fixed cell, 3 runs (2 k-points, spin-polarised, cell with vacuum): from 2.7 min (132 atoms, 6 steps) to 4.4 min (198 atoms, 6 steps) on 32 vCPUs (AMD EPYC), summing to 11 min.", "r²SCAN+rVV10 single point, 22 runs (spin-polarised): from 9 s (22 atoms, 3×3×3 k-mesh) to 25 min (66 atoms, 49 k-points, cell with vacuum) on 16 vCPUs (AMD EPYC), summing to 87 min.", "r²SCAN+rVV10 single point, 2 runs (22 atoms, spin-polarised): 31 s (20 k-points) and 38 s (24 k-points) on 4 vCPUs (AMD EPYC).", "r²SCAN+rVV10 single point, 3 runs (spin-polarised, cell with vacuum): from 2.8 min (198 atoms, 2 k-points) to 30 min (110 atoms, 25 k-points) on 32 vCPUs, summing to 49 min.", "r²SCAN+rVV10 single point with band energies, 4 runs (spin-polarised): from 11 s (22 atoms, 3×3×3 k-mesh, bands at 1 k-point) to 19 min (198 atoms, 2 k-points, bands at 9 k-points, cell with vacuum) on 16 vCPUs (AMD EPYC), summing to 37 min.", "r²SCAN+rVV10 single point with band energies (198 atoms, 2 k-points, bands at 9 k-points, spin-polarised, cell with vacuum): 8.8 min on 32 vCPUs (AMD EPYC).", "HSE06 single point with band energies (22 atoms, 3×3×3 k-mesh, bands at 2 k-points, spin-polarised): 83 s on 16 vCPUs (AMD EPYC).", "HSE06 single point, 4 runs (spin-polarised, cell with vacuum): from 2.8 min (44 atoms, 4 k-points) to 8.6 min (132 atoms, 1 k-point) on 16 vCPUs (AMD EPYC), summing to 24 min.", "Together these used 83 vCPU-hours.", "These runs were for 8 cuts of its faces together."]}}